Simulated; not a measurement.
{"formula": "Sr3Rh7Si2", "space_group": "R-3m", "property": "electric field gradients and quadrupole couplings", "method": {"name": "r²SCAN", "program": "dft", "known_error": "In our tests on 74 crystals, 83 quadrupole couplings of various elements lay typically 10% from the measured ones, and within 25% four times in five, though small ones can be far off."}, "notes": ["The gradients are for atoms at rest. Vzz is the tensor's principal value of largest size. A coupling is the size of eQVzz/h, for the isotope's tabulated quadrupole moment Q (Stone, IAEA, INDC(NDS)-0833, 2021). A site's number counts its element's sites in the structure's order."], "caution": "Some of these results are doubtful; see the notes after them.", "values": {"sites": {"Sr1": {"Vzz_1e21_V_per_m2": 8.01, "asymmetry": 0.0, "Vzz_axis": "along c (towards a neighbouring Sr)", "isotope": "87Sr", "quadrupole_coupling_size_MHz": 59.1, "highest_NQR_line_MHz": 9.84}, "Sr2": {"Vzz_1e21_V_per_m2": 1.25, "asymmetry": 0.0, "Vzz_axis": "along c (towards a neighbouring Sr)", "isotope": "87Sr", "quadrupole_coupling_size_MHz": 9.22, "highest_NQR_line_MHz": 1.54}, "Rh1": {"Vzz_1e21_V_per_m2": -6.49, "asymmetry": 0.0}, "Rh2": {"Vzz_1e21_V_per_m2": -8.17, "asymmetry": 0.5}, "Si": {"Vzz_1e21_V_per_m2": -4.14, "asymmetry": 0.0}}}, "structure": {"cell": {"a": 5.603, "c": 23.82}, "sites": [["Sr", "3a", 0, 0, 0], ["Sr", "6c", 0, 0, 0.1411], ["Rh", "3b", 0, 0, 0.5], ["Rh", "18h", 0.1634, 0.8366, 0.4063], ["Si", "6c", 0, 0, 0.3324]], "relaxed_in": "r²SCAN", "starting_structure": "a guess, made by putting other elements into another crystal's structure, and relaxing or resizing it with learned potentials"}, "ground_state": {"method": "r²SCAN", "program": "dft", "energy_above_hull_meV_per_atom": 0, "magnetic_order": "none"}, "notes_on_the_results": {"notes": ["At Rh1, Rh2 and Si, a coarser mesh of k-points may change the gradient by up to a quarter, or by 0.04 × 10²¹ V/m² where it is small."]}, "run_times": {"this_property": ["r²SCAN single point with electric field gradients (12 atoms, 1,323 k-points): 17 s on 16 vCPUs (AMD EPYC).", "r²SCAN single point with electric field gradients (12 atoms, 500 k-points): 26 s on 4 vCPUs (AMD EPYC).", "Together these used 6.3 vCPU-minutes."]}}